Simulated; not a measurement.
{"formula": "In2TeS5", "space_group": "P1", "property": "point defect", "of": {"defect": "S vacancy", "site_is_one_of": [["S", "1a", 0.2342, 0.4301, 0.4095], ["S", "1a", 0.239, 0.9212, 0.7754], ["S", "1a", 0.3258, 0.9517, 0.2963], ["S", "1a", 0.6328, 0.6148, 0.9713], ["S", "1a", 0.8805, 0.2384, 0.8499]]}, "method": {"name": "r²SCAN+rVV10 supercell at one k-point, searched from several starting structures in PBEsol, corrected for its size, and set against HSE06's band edges", "program": "VASP 6.6.1, with our DFT code for the band edges and the permittivity, and pydefect 0.10.1 for the correction", "known_error": "Seven anion vacancies' levels were 0.6 eV from measured ones on average; formation energies were 0.5 eV off for Schottky and Frenkel pairs, nearly all in halides, and a like calculation of neutral oxygen vacancies was 0.8 eV off."}, "notes": ["Only the nearest neighbours are listed, so longer bonds may be left out.", "The remaining notes are on the crystal's structure and ground state.", "The gap in r²SCAN+rVV10 is typically 20 to 30% too narrow, by our tests."], "caution": "Some of these results are doubtful; see the notes after them.", "values": {"stable_charges": null, "transition_levels": null, "formation_energy_with_fermi_level_at_valence_band_top_eV": null, "formation_energy_with_fermi_level_in_mid_gap_eV": null}, "structure": {"cell": {"a": 6.708, "b": 6.809, "c": 6.78, "alpha": 112.81, "beta": 98.18, "gamma": 120.93}, "sites": [["In", "1a", 0, 0, 0], ["In", "1a", 0.2799, 0.6276, 0.8817], ["Te", "1a", 0.0025, 0.5732, 0.2922], ["S", "1a", 0.2342, 0.4301, 0.4095], ["S", "1a", 0.239, 0.9212, 0.7754], ["S", "1a", 0.3258, 0.9517, 0.2963], ["S", "1a", 0.6328, 0.6148, 0.9713], ["S", "1a", 0.8805, 0.2384, 0.8499]], "relaxed_in": "r²SCAN+rVV10", "starting_structure": "a calculated one from the Alexandria database"}, "ground_state": {"method": "r²SCAN+rVV10", "program": "our DFT code", "energy_above_hull_meV_per_atom": 114, "magnetic_order": "none"}, "notes_on_the_results": {"notes": ["Charges from +2 to −2 were calculated, in a supercell of 48 atoms whose images lie 11.5 Å apart. There, at one mean-value k-point, away from Γ, VASP relaxed 15 defect structures with PBEsol, and then, with r²SCAN+rVV10, the best at each charge that the defect held. A relaxation stops, often at its first step in the second functional, once it is predicted to gain under 4 meV more in the first or 8 meV in the second, and that gain is counted. One that runs out of steps may have up to 50 meV left. The size correction (after Kumagai and Oba) uses a static permittivity of 7 to 30 by axis. Of the five sites that S has, only three were calculated.", "The band edges are HSE06's, by our DFT code, 2.6 eV apart. Aligned by the mean electrostatic potential, HSE06's valence-band top lies 0.37 eV below r²SCAN+rVV10's, and its conduction-band bottom 0.22 eV above r²SCAN+rVV10's, whose gap is 2.00 eV with the supercell's settings. These values leave out spin–orbit coupling, which narrows the ground state's gap by 0.06 eV. Unless it is said below, a deep level stays put while those edges move, so its depth changes by that edge's shift.", "The defect's levels aren't settled, since at a charge of 0 and −2 the whole cell rearranged. Started from the same rearrangement, the perfect supercell gains nothing that matters in PBEsol, so the rearrangement is the defect's own, and reaches too far for this cell.", "The study goes on without counting those runs of the defect, so none of the numbers below is settled. That leaves no calculated state at a charge of −2, though one there may be stable. It may lie far lower, so any formation energy below may be far too high, and any charge beyond those that were calculated is a guess. As the Fermi level rises through the gap, the defect's charge goes from +2 to +1, then −1. (+2/+1) lies 0.75 eV above the valence-band top and 1.84 eV below the conduction-band bottom. (+1/−1) lies 1.96 eV above the valence-band top and 0.64 eV below the conduction-band bottom. It takes more than one electron at once (negative U), and there the charge 0 lies 0.26 eV higher.", "At a charge of +2, one Te atom nearby moves 1.1 Å away from the site, and then has 4 S at 2.37 to 2.78 Å. At a charge of +1, with one unpaired electron and 57% of the atoms' spin on one Te, one S atom nearby moves 1.6 Å, to lie between two empty sites, and then has 2 In at 2.42 to 2.47 Å. At a charge of −1, with one unpaired electron and 75% of the atoms' spin on one Te and one S, its 2 nearest In (at first 2.48 Å away) move about 0.5 Å inwards, and its nearest Te (at first 2.74 Å away) moves about 0.05 Å outwards.", "Formation energy, not settled: 0.96 eV with the Fermi level in mid-gap (−1.09 eV at the valence-band top and 0.98 eV at the conduction-band bottom), under the conditions of growth that favour the defect most, with a chemical potential, counted from the element at 0 K, of 0.00 eV for S, in equilibrium with elemental S. Where the energy is below zero, the defect would form until it had moved the Fermi level. These energies put the crystal 114 meV per atom above its competing phases of other formulas, so it is taken as level with them, which narrows the chemical potentials' range or fixes them.", "At a charge of −1 the defect can capture a hole from the valence-band top, which frees 1.69 eV. Its luminescence isn't settled, since its levels aren't, so these numbers are only for information. The atoms then move, by 7.4 amu^½ Å in mass-weighted distance, and give 0.80 eV to phonons, so the emission peaks at 0.89 eV. Of that relaxation, 0.14 eV is the correction for the cell's size, mostly for the ions' polarisation beyond it. The motion and its forces are only those within the cell. By the forces that set off that motion, the phonons' mean energy is 14 meV, and so the Huang–Rhys factor is 58. That makes the band 0.25 eV wide at half its height in the cold, and 0.49 eV at 300 K. The two states' parabolas cross 0.25 eV up, which is the classical barrier to capture without light. Any error in HSE06's gap passes into these energies. This capture is at the level (0/−1), 1.69 eV above the valence-band top and 0.90 eV below the conduction-band bottom. That isn't among the levels above, since the state at a charge of 0 misses being stable by 0.26 eV where it comes nearest. In that state, its 2 nearest In (at first 2.48 Å away) move about 0.5 Å inwards, and its nearest Te (at first 2.74 Å away) moves about 0.4 Å outwards.", "At a charge of +1, 0 and −2 at least one starting structure didn't settle, or rearranged the whole cell, and is left out. It didn't settle on every site, so a lower one may have been missed. Not every starting structure settled in the search for a distortion that traps an electron at a charge of +2, so a lower state at a charge of +1 may have been missed.", "These further numbers aren't settled. States at a charge of 0 and −2 aren't counted, since the whole cell rearranged. If they are counted, then by r²SCAN+rVV10's own states, at +2, +1, 0, −1 and −2, (+1/0) lies 0.88 eV above the valence-band top, and (0/−2) lies 0.36 eV below the conduction-band bottom. The formation energy in mid-gap is then 0.54 eV, under the conditions of growth that favour the defect most. At a charge of +1 the search for a trapped electron found one that is bound by 1.78 eV, but its level reached the gap's other edge, where this method can't follow it. The distortion that traps the electron costs 0.59 eV, so that its light would peak at 0.22 eV."]}, "run_times": {"this_property": ["Our DFT code, r²SCAN single point (8 atoms, 48 k-points): 9 s on 4 vCPUs (AMD EPYC).", "Our DFT code, r²SCAN single point (8 atoms, 210 k-points): 10 s on 16 vCPUs (AMD EPYC).", "Our DFT code, r²SCAN single point with band energies (8 atoms, 48 k-points, bands at 162 k-points): 10 s on 16 vCPUs (AMD EPYC).", "Our DFT code, r²SCAN single point with band energies (8 atoms, 48 k-points, bands at 45 k-points): 15 s on 4 vCPUs (AMD EPYC).", "Our DFT code, HSE06 single point with band energies (8 atoms, 48 k-points, bands at 6 k-points): 2.2 min on 16 vCPUs (AMD EPYC).", "Our DFT code, r²SCAN single point with band energies (8 atoms, 5×5×5 k-mesh, bands at 4 k-points): 12 s on 4 vCPUs (AMD EPYC 9R45).", "Our DFT code, r²SCAN DFPT Γ-point phonons, permittivity and Born charges with their ground state (8 atoms, 80 k-points, further k-points of its own for the field's response): 3.2 min on 4 vCPUs (Intel Xeon 6975P-C).", "pydefect, finite-size charge corrections, 23 runs: 2 to 3 s each on 4 vCPUs, summing to 54 s.", "Its runs, timed or not, include those on the perfect crystal, and any on an element, but not those behind its hull of competing phases."]}}